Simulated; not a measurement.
{"formula": "Li2ZrSe2S", "space_group": "Immm", "property": "Bader charges", "method": {"name": "r²SCAN, with Bader's analysis of the density", "program": "our DFT code", "known_error": "In our tests on over 100 crystals, our DFT code's and VASP's mean charges of an element differed by 0.01 e in the median, and by about 0.3 e at most, in perchlorates, where our DFT code's match a calculation with all the electrons."}, "notes": ["A Bader charge is not an oxidation state: in a salt it's usually smaller, and in an alloy it also counts how the atoms share the space.", "Our own script averages the atoms' charges, and gives any maximum of the density on a bond between two like atoms of a non-metal or metalloid to those atoms."], "values": {"mean_charges_e": {"Li": 0.9, "Zr": 2.13, "Se": -1.26, "S": -1.41}, "mean_basin_volumes_Å3": {"Li": 3.7, "Zr": 13.1, "Se": 34.0, "S": 29.8}}, "structure": {"cell": {"a": 3.821, "b": 5.208, "c": 11.884}, "sites": [["Li", "4i", 0, 0, 0.3552], ["Zr", "2a", 0, 0, 0], ["Se", "4j", 0.5, 0, 0.159], ["S", "2d", 0.5, 0, 0.5]], "relaxed_in": "r²SCAN", "starting_structure": "a calculated one, made by putting other elements into a structure from the Materials Project or the Crystallography Open Database and relaxing it with the learned potential PET-OMat"}, "ground_state": {"method": "r²SCAN", "program": "our DFT code", "energy_above_hull_meV_per_atom": 27, "magnetic_order": "none"}, "notes_on_the_results": {"notes": ["The remaining notes are on the crystal's structure and ground state.", "The crystal's relaxation began in space group C2/m with 6 atoms in the primitive cell, and ended within 0.03 Å of the higher symmetry of space group Immm.", "At its size, the gap in r²SCAN is typically 20 to 40% too narrow, by our tests, and can be under half the real one."]}, "run_times": {"this_property": ["Our DFT code, r²SCAN single point with Bader charges (6 atoms, 320 k-points): 18 s on 4 vCPUs (Intel Xeon)."]}}